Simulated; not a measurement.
{"material": "amorphous SiO₂/largely crystalline HfO₂ with an oxide layer of 50% Ag and 50% Ge", "family": "dipole layers between amorphous silica and largely crystalline hafnia", "design": {"dopant": "Ag", "codopant": "Ge", "share": 50}, "added_cations_1e14_per_cm2": {"Ag": 3.63, "Ge": 3.63}, "method": "Learned potentials made this structure. NEP89 quenched the two films, and PET-MAD relaxed them, and then, with every mass set to 25 u, melted the middle of the stack at 5000 K, held it at 3200 K for 4.5 ps, cooled it to 1400 K in 9 ps and then to 100 K, and relaxed it. r²SCAN at 500 eV (PAW, Γ point, dipole correction) then relaxed it for up to 12 steps, towards 0.12 eV/Å. Atoms tagged 0 stayed where the potentials put them, and those tagged 2 moved as one body. The undoped stacks' and crystalline oxides' values were calculated beforehand in the DFT code, with the same PAW files. A threshold shift is the vacuum step of a blank, which is the same stack with a layer of HfO₂, less this stack's.", "check_against_measurements": "This method missed its check: for six elements, differences between mean shifts were 0.32 V off, where 0.25 was allowed and predicting no change gives 0.44. That supports a large change's direction, and not its size. The other quantities are unchecked. No measured shift was compared for Ag. No measured shift was compared for Ge.", "limits": "There is no silicon channel, gate metal or fixed charge, and the layer was put at the interface by hand. The potentials have no explicit long-range electrostatics. PET-MAD's energies favour large dipoles more than r²SCAN's do, so it probably exaggerates differences between layers. The slab's free faces can set its gap. The melt's height is fixed by an assumed volume for each oxide, which the added thickness mostly repeats.", "note": "This is one small glass. Its step scatters from glass to glass by 0.6 to 1.2 V, depending on the layer, so only the mean of many is a prediction. A state's shares are as the DFT code divides it among the atoms, and another division would give other shares.", "zero_of_the_shifts": "The blank only adds HfO₂ to HfO₂, which should shift nothing, yet its vacuum step lies 0.26 ± 0.05 V from that of the stack with no layer, for an unknown cause. So the zero of these shifts is unsure by about that much, and those from the blank were mostly more negative than the measured ones.", "threshold_shift_of_all_cells_V": {"mean": -0.768, "standard_error": 0.079, "cells": 123, "mean_from_the_stack_with_no_layer": -0.512}, "r2SCAN": {"vacuum_step_hafnia_less_silica_eV": -0.636, "slab_gap_eV": 2.719, "highest_filled_state_shares": {"Si": 0.0, "O": 0.4, "Hf": 0.03, "Ag": 0.57, "Ge": 0.0}, "lowest_empty_state_shares": {"Si": 0.01, "O": 0.52, "Hf": 0.08, "Ag": 0.25, "Ge": 0.14}, "threshold_shift_V": -0.907, "largest_force_left_eV_per_angstrom": 0.087, "dopants": {"Ag": {"effective_coordination_number": 3.45, "oxygen_bond_angstrom": 2.347, "share_of_its_oxygens_on_Si": 0.13, "share_of_its_oxygens_on_Hf": 0.93}, "Ge": {"effective_coordination_number": 4.03, "oxygen_bond_angstrom": 1.775, "share_of_its_oxygens_on_Si": 0.0, "share_of_its_oxygens_on_Hf": 0.86}}, "Si_O_Si_bridges": 47, "oxygens_on_one_Si": 2, "O_O_bonds": 0}, "structure_from_the_learned_potentials": {"cell_angstrom": [10.5, 10.5, 29.0], "elements": "Si O Si Si Si O O O O Si O O Si O O O O O Si O O Si O O Si Si O Si O Si O O O O Si O O Si O Si O O O Si Si O Si Si Si O Si O O O Si O O O O O O O O Si O O O O O Si O O Hf O Hf O O O O O O Hf O O O Hf Hf O Hf O O Hf Hf Hf O O Hf O Hf O O Hf Hf Hf O Hf O O O Hf O O Hf Hf Hf O O O O O O Hf O O Hf O O O O O O O O O O Hf O O Hf Hf O O O O O O Ag O Ag O Ge Ag O Ge O Ag O O O Ge O Ge", "tags": "000010011100010000011100110110011101101110000110110000111001101111001000221212122212212122222111211121122122221122122121122111222221111112111111111111111111111111", "positions_angstrom": [[8.664, 9.329, 6.332], [10.185, 8.838, 6.272], [7.684, 6.596, 6.186], [7.259, 2.282, 8.612], [7.77, 8.851, 11.723], [2.057, 10.131, 6.254], [5.978, 1.662, 7.818], [2.524, 5.764, 11.5], [4.252, 7.634, 12.05], [2.837, 2.372, 9.182], [9.453, 3.037, 5.339], [3.985, 9.291, 7.729], [4.941, 5.082, 6.359], [10.121, 10.347, 9.664], [10.035, 4.465, 7.588], [1.264, 8.725, 8.317], [8.048, 9.364, 7.853], [1.68, 3.224, 8.385], [7.469, 8.053, 8.652], [2.4, 9.407, 15.862], [3.535, 7.356, 9.583], [2.488, 0.471, 11.605], [6.226, 5.941, 5.842], [8.746, 0.332, 5.722], [5.254, 4.418, 9.309], [3.838, 6.499, 10.934], [8.416, 2.32, 7.496], [9.109, 0.748, 10.571], [4.146, 3.267, 9.385], [5.539, 1.998, 6.272], [4.389, 0.881, 6.002], [10.436, 5.839, 12.273], [0.201, 8.077, 10.915], [7.822, 1.323, 9.785], [3.386, 0.126, 7.043], [2.652, 1.784, 10.679], [0.495, 4.974, 9.993], [2.026, 5.938, 6.206], [8.545, 10.284, 11.769], [4.79, 9.174, 11.821], [6.73, 3.705, 9.247], [6.88, 1.986, 5.349], [7.811, 8.13, 5.584], [4.512, 8.522, 9.03], [0.859, 4.606, 8.502], [9.886, 1.973, 11.26], [0.383, 2.275, 12.52], [1.22, 8.806, 6.696], [1.077, 5.024, 11.49], [5.029, 5.435, 10.577], [9.922, 4.499, 5.959], [8.8, 5.603, 5.564], [1.813, 5.718, 7.807], [5.887, 7.891, 8.511], [10.221, 7.436, 12.357], [1.267, 3.572, 12.118], [6.315, 9.136, 12.389], [4.932, 5.23, 7.962], [3.539, 5.602, 5.74], [2.038, 9.779, 10.604], [1.353, 0.944, 12.666], [0.9, 5.006, 5.443], [4.898, 9.518, 10.241], [0.762, 9.184, 9.818], [7.784, 8.234, 10.223], [8.635, 7.804, 12.606], [4.967, 3.49, 6.048], [1.839, 7.519, 5.953], [0.391, 7.806, 13.788], [8.409, 1.913, 5.925], [7.998, 6.759, 7.8], [3.024, 1.074, 8.286], [6.195, 5.274, 22.135], [7.306, 3.524, 21.845], [4.141, 10.152, 16.481], [10.028, 0.022, 21.647], [10.082, 2.605, 13.859], [7.637, 1.775, 23.659], [6.218, 5.439, 20.087], [4.828, 1.771, 23.611], [10.027, 3.517, 21.643], [3.53, 0.021, 23.234], [0.956, 5.287, 19.973], [2.058, 0.02, 21.842], [7.308, 0.026, 21.846], [9.93, 7.381, 15.638], [0.943, 1.771, 22.124], [6.551, 5.073, 15.786], [0.945, 8.771, 22.127], [2.386, 8.772, 23.657], [2.386, 1.774, 23.65], [8.782, 3.521, 23.232], [0.945, 5.27, 22.125], [1.842, 3.528, 19.327], [7.695, 0.385, 18.084], [3.315, 2.005, 19.104], [6.196, 8.775, 22.133], [1.084, 10.482, 17.969], [7.572, 6.986, 19.491], [8.509, 5.528, 18.478], [4.779, 0.024, 21.651], [4.386, 6.466, 19.534], [0.699, 7.177, 19.144], [8.782, 0.024, 23.234], [7.639, 5.272, 23.661], [8.213, 4.733, 16.71], [10.08, 1.772, 23.604], [4.829, 5.273, 23.61], [2.057, 7.021, 21.843], [6.192, 1.774, 22.134], [2.074, 4.342, 15.03], [1.044, 3.602, 17.618], [3.531, 7.02, 23.235], [3.528, 3.521, 23.234], [5.913, 0.013, 19.188], [10.025, 7.02, 21.643], [4.829, 8.771, 23.607], [3.996, 9.901, 18.647], [2.386, 5.271, 23.656], [9.969, 9.502, 15.75], [6.02, 1.788, 20.011], [8.785, 7.022, 23.235], [7.639, 8.778, 23.661], [1.23, 8.924, 20.075], [0.466, 3.33, 15.698], [5.374, 1.174, 17.511], [4.778, 7.022, 21.65], [10.08, 5.269, 23.6], [4.778, 3.522, 21.652], [2.058, 3.523, 21.839], [10.081, 8.767, 23.603], [5.414, 8.873, 15.863], [4.157, 6.24, 15.428], [2.755, 7.186, 18.896], [4.419, 3.432, 16.602], [5.998, 6.978, 16.143], [1.012, 1.776, 20.044], [7.307, 7.025, 21.85], [2.226, 0.149, 19.508], [4.998, 3.031, 18.694], [9.832, 5.196, 15.596], [6.365, 8.683, 19.982], [3.73, 4.597, 19.131], [8.025, 7.187, 16.163], [4.188, 0.987, 15.044], [5.803, 6.951, 18.106], [9.418, 10.31, 19.444], [9.234, 7.965, 19.256], [2.483, 7.416, 14.517], [0.533, 7.224, 17.186], [5.173, 2.364, 15.266], [8.991, 0.612, 14.398], [4.716, 3.606, 14.095], [7.513, 1.822, 17.077], [3.788, 10.324, 12.389], [8.846, 3.69, 19.757], [1.108, 1.444, 15.684], [9.018, 2.753, 16.62], [6.95, 3.288, 17.932], [0.939, 10.328, 16.231], [6.868, 1.869, 15.392], [3.76, 4.555, 15.267]]}, "structure_after_r2SCAN": {"cell_angstrom": [10.5, 10.5, 29.0], "elements": "Si O Si Si Si O O O O Si O O Si O O O O O Si O O Si O O Si Si O Si O Si O O O O Si O O Si O Si O O O Si Si O Si Si Si O Si O O O Si O O O O O O O O Si O O O O O Si O O Hf O Hf O O O O O O Hf O O O Hf Hf O Hf O O Hf Hf Hf O O Hf O Hf O O Hf Hf Hf O Hf O O O Hf O O Hf Hf Hf O O O O O O Hf O O Hf O O O O O O O O O O Hf O O Hf Hf O O O O O O Ag O Ag O Ge Ag O Ge O Ag O O O Ge O Ge", "tags": "000010011100010000011100110110011101101110000110110000111001101111001000221212122212212122222111211121122122221122122121122111222221111112111111111111111111111111", "positions_angstrom": [[8.664, 9.329, 6.332], [10.185, 8.838, 6.272], [7.684, 6.596, 6.186], [7.259, 2.282, 8.612], [7.789, 8.862, 11.71], [2.057, 10.131, 6.254], [5.978, 1.662, 7.818], [2.554, 5.786, 11.463], [4.287, 7.646, 12.029], [2.834, 2.369, 9.19], [9.453, 3.037, 5.339], [3.985, 9.291, 7.729], [4.941, 5.082, 6.359], [10.146, 10.409, 9.63], [10.035, 4.465, 7.588], [1.264, 8.725, 8.317], [8.048, 9.364, 7.853], [1.68, 3.224, 8.385], [7.469, 8.053, 8.652], [2.647, 9.976, 15.631], [3.537, 7.362, 9.576], [2.468, 0.475, 11.636], [6.226, 5.941, 5.842], [8.746, 0.332, 5.722], [5.253, 4.418, 9.311], [3.869, 6.508, 10.922], [8.416, 2.32, 7.496], [9.132, 0.778, 10.569], [4.135, 3.275, 9.396], [5.539, 1.998, 6.272], [4.389, 0.881, 6.002], [10.511, 5.904, 12.293], [0.14, 8.056, 10.787], [7.835, 1.346, 9.79], [3.386, 0.126, 7.043], [2.649, 1.757, 10.674], [0.495, 4.99, 9.992], [2.026, 5.938, 6.206], [8.568, 10.285, 11.731], [4.802, 9.192, 11.81], [6.727, 3.704, 9.234], [6.88, 1.986, 5.349], [7.811, 8.13, 5.584], [4.512, 8.522, 9.03], [0.859, 4.606, 8.502], [9.898, 1.996, 11.279], [0.406, 2.345, 12.525], [1.22, 8.806, 6.696], [1.11, 5.06, 11.481], [5.06, 5.45, 10.563], [9.922, 4.499, 5.959], [8.8, 5.603, 5.564], [1.813, 5.718, 7.807], [5.887, 7.891, 8.511], [10.252, 7.496, 12.281], [1.33, 3.598, 12.066], [6.331, 9.153, 12.373], [4.932, 5.23, 7.962], [3.539, 5.602, 5.74], [1.995, 9.766, 10.661], [1.353, 0.994, 12.699], [0.9, 5.006, 5.443], [4.884, 9.538, 10.231], [0.75, 9.21, 9.797], [7.774, 8.224, 10.219], [8.662, 7.816, 12.585], [4.967, 3.49, 6.048], [1.839, 7.519, 5.953], [0.5, 8.08, 13.581], [8.409, 1.913, 5.925], [7.998, 6.759, 7.8], [3.024, 1.074, 8.286], [6.359, 5.851, 21.908], [7.47, 4.101, 21.618], [4.385, 10.762, 16.208], [10.192, 0.599, 21.42], [10.119, 2.834, 13.82], [7.801, 2.352, 23.432], [6.38, 5.988, 19.853], [4.992, 2.349, 23.384], [10.191, 4.094, 21.416], [3.694, 0.598, 23.007], [1.125, 5.859, 19.751], [2.222, 0.598, 21.615], [7.472, 0.603, 21.618], [10.101, 7.872, 15.476], [1.107, 2.348, 21.897], [6.718, 5.646, 15.571], [1.109, 9.348, 21.9], [2.55, 9.349, 23.43], [2.549, 2.351, 23.423], [8.946, 4.098, 23.005], [1.108, 5.847, 21.898], [2.026, 4.111, 19.11], [7.872, 0.928, 17.858], [3.508, 2.6, 18.869], [6.359, 9.353, 21.906], [1.256, 11.021, 17.733], [7.753, 7.563, 19.263], [8.676, 6.09, 18.265], [4.943, 0.601, 21.424], [4.576, 7.084, 19.305], [0.881, 7.752, 18.943], [8.946, 0.601, 23.007], [7.803, 5.85, 23.434], [8.362, 5.268, 16.514], [10.244, 2.349, 23.376], [4.993, 5.85, 23.382], [2.221, 7.598, 21.616], [6.356, 2.352, 21.907], [2.199, 4.897, 14.828], [1.222, 4.158, 17.404], [3.695, 7.598, 23.008], [3.692, 4.098, 23.007], [6.091, 0.586, 18.964], [10.189, 7.597, 21.416], [4.992, 9.348, 23.38], [4.185, 10.526, 18.368], [2.55, 5.848, 23.428], [10.243, 10.004, 15.485], [6.192, 2.36, 19.789], [8.948, 7.599, 23.008], [7.802, 9.355, 23.433], [1.387, 9.517, 19.852], [0.618, 3.834, 15.522], [5.628, 1.767, 17.259], [4.941, 7.599, 21.423], [10.244, 5.847, 23.373], [4.941, 4.099, 21.424], [2.222, 4.1, 21.611], [10.244, 9.344, 23.376], [5.635, 9.458, 15.618], [4.295, 6.816, 15.299], [2.939, 7.803, 18.713], [4.576, 4.001, 16.39], [6.174, 7.543, 15.915], [1.21, 2.345, 19.813], [7.471, 7.602, 21.623], [2.401, 0.72, 19.263], [5.172, 3.66, 18.526], [9.989, 5.711, 15.407], [6.506, 9.244, 19.755], [3.892, 5.215, 18.904], [8.201, 7.754, 15.985], [4.473, 1.571, 14.744], [5.986, 7.54, 17.871], [9.593, 10.968, 19.219], [9.405, 8.539, 19.02], [2.612, 7.98, 14.366], [0.748, 7.748, 16.991], [5.366, 3.005, 15.015], [8.856, 0.999, 14.496], [4.848, 4.254, 13.88], [7.632, 2.389, 16.886], [3.778, 10.313, 12.402], [8.982, 4.195, 19.522], [1.44, 2.012, 15.517], [9.195, 3.29, 16.499], [7.101, 3.876, 17.732], [1.177, 10.881, 15.987], [7.074, 2.556, 15.164], [3.879, 5.14, 15.094]]}, "run_times": ["melt and quench of 2 cells with the learned potential PET-MAD, 64 runs (162 atoms): 2,078 to 6,622 s each on 4 vCPUs (AMD EPYC, Intel Xeon).", "r²SCAN relaxation, 127 runs (162 atoms): 109 to 910 s each on 16 vCPUs (AMD EPYC, Intel Xeon).", "HSE06 single point, 3 runs (162 atoms): 580 to 706 s each on 16 vCPUs (AMD EPYC)."]}